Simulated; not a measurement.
{"formula": "Pd3Pt2Au2", "space_group": "P-1", "property": "relaxed structure and formation energy", "method": {"name": "r²SCAN", "program": "our DFT code", "known_error": "On alloys and other crystals with few anions or none in our tests, it missed measured formation enthalpies by 0.05 eV per atom and volumes by 1.5% on average. Its competing phases and elements may have used any of our builds. Put on one zero, their energies agreed within 0.13 meV per atom in nine of ten, but about one magnetic run in fifty ended in another state."}, "notes": ["A learned potential took the relaxation's first steps, and DFT finished it. No distortion of lower symmetry was looked for, except any that an order of spins or orbitals brings, so the crystal may be unstable against one.", "The values with spin–orbit coupling rest on a further run, with no atom moved and the spins started along c. All the others leave it out. In our tests on six compounds, our DFT code and VASP differed by 0.01 eV per atom on average in the coupling's effect on the formation energy.", "The hull is built from a list of measured and predicted phases of these elements, in the same method. Most of those were relaxed by a learned potential and then loosely by DFT, which in a few left the potential's cell as it was.", "In our tests the cohesive energies of 22 transition metals missed by 0.4 eV per atom on average, and a compound carries its elements' errors in proportion.", "The states at the Fermi level are averaged over about 0.1 eV.", "A label such as Pd1 counts that element's sites, in the structure's order.", "The formation energy is relative to fcc Pd (ferromagnetic in r²SCAN, unlike the real metal; the moments lower that metal by about 10 meV per Pd atom), fcc Pt and fcc Au.", "Our list of phases has no other structure of this formula, so none was compared."], "caution": "Some of these results are doubtful; see the notes after them.", "structure": {"cell": {"a": 4.838, "b": 4.866, "c": 4.912, "alpha": 99.59, "beta": 99.15, "gamma": 100.16}, "sites": [["Pd", "1a", 0, 0, 0], ["Pd", "2i", 0.4329, 0.8598, 0.7158], ["Pt", "2i", 0.2834, 0.5714, 0.134], ["Au", "2i", 0.1466, 0.2869, 0.5715]], "relaxed_in": "r²SCAN", "before_relaxation": {"source": "a calculated one from the Alexandria database", "space_group": "P-1", "cell": {"a": 4.89, "b": 4.911, "c": 4.948, "alpha": 99.61, "beta": 99, "gamma": 100.24}, "sites": [["Pd", "1a", 0, 0, 0], ["Pd", "2i", 0.4329, 0.8597, 0.7161], ["Pt", "2i", 0.2838, 0.5719, 0.1342], ["Au", "2i", 0.1466, 0.2873, 0.5716]]}}, "values": {"formation_energy_eV_per_atom": -0.015, "energy_above_hull_meV_per_atom": 63, "cohesive_energy_eV_per_atom": 4.37, "band_gap_eV": 0.0, "states_at_fermi_level_per_eV_per_atom": 1.23, "unenhanced_sommerfeld_coefficient_mJ_per_K2_per_mol_of_atoms": 2.9, "density_g_per_cm3": 16.64, "volume_Å3_per_atom": 15.73, "magnetic_order": "ferromagnetic", "kind_of_order_is_decided_in_this_method": false, "net_moment_μB_per_formula_unit": 1.03, "formation_energy_with_spin_orbit_eV_per_atom": -0.029, "band_gap_with_spin_orbit_eV": 0.0, "dimensions_of_bonding": 3, "is_polar": false, "nearest_neighbours_Å": {"Pt–Pt": 2.76, "Pd–Au": 2.78, "Pd–Pd": 2.78}, "neighbours": {"Pd1": "4 Pd (2 at 2.78 and 2 at 2.81 Å), 4 Pt (2 at 2.79 and 2 at 2.80 Å) and 4 Au (2 at 2.83 and 2 at 2.84 Å) [cuboctahedron]", "Pd2": "4 Au at 2.78 to 2.84 Å, 4 Pd (1 at 2.78, 1 at 2.80 and 2 at 2.81 Å) and 4 Pt at 2.78 to 2.88 Å [cuboctahedron]", "Pt": "2 Pt at 2.76 and 2.77 Å, 6 Pd at 2.78 to 2.88 Å and 4 Au at 2.79 to 2.84 Å [cuboctahedron]", "Au": "6 Pd at 2.78 to 2.84 Å, 4 Pt at 2.79 to 2.84 Å and 2 Au at 2.82 and 2.83 Å [cuboctahedron]"}, "lowest_mixture_of_other_formulas": [{"formula": "PdAu", "space_group": "I4_1/amd", "share_of_atoms": 0.571, "formation_energy_eV_per_atom": -0.111, "structure_is_from": "our own calculations"}, {"formula": "Pd3Pt5", "space_group": "R-3m", "share_of_atoms": 0.286, "formation_energy_eV_per_atom": -0.036, "structure_is_from": "Alexandria"}, {"formula": "PdPt3", "space_group": "Cmmm", "share_of_atoms": 0.143, "formation_energy_eV_per_atom": -0.03, "structure_is_from": "Alexandria"}], "energy_above_that_mixture_meV_per_atom": 63}, "notes_on_the_results": {"notes": ["The magnetic order is undecided, since the lowest states are too close to rank with confidence. DFT often gives a metal weak moments that the real one lacks, so this one's may not be real.", "Its states at the Fermi level have no value with spin–orbit coupling, since the ground state and the further runs with it and without it don't all have the same net moment, which may or may not be the coupling's doing.", "The moments vanish in a run with spin–orbit coupling, so the magnetic order that is given may exist only without it."]}, "run_times": {"relaxation_and_ground_state": ["The learned potential PET-MAD, first guess at the structure, which DFT may not use (7 atoms): 11 s on 4 vCPUs (AMD EPYC).", "Our DFT code, r²SCAN single point, 2 runs (7 atoms): 15 s (315 k-points, light settings) and 16 s (96 k-points, spin-polarised) on 4 vCPUs (Intel Xeon).", "Our DFT code, r²SCAN single point, 8 runs (7 atoms): from 11 s (315 k-points, spin-polarised, light settings) to 31 s (910 k-points, spin-polarised) on 16 vCPUs, summing to 2.4 min.", "Our DFT code, r²SCAN relaxation, 2 runs (7 atoms): 26 s (910 k-points, 5 steps) and 45 s (392 k-points, spin-polarised, 6 steps) on 16 vCPUs (AMD EPYC).", "Our DFT code, r²SCAN single point with band energies, 2 runs (7 atoms, 910 k-points, bands at 562 k-points, spin-polarised): 37 to 38 s each on 16 vCPUs (AMD EPYC).", "Our DFT code, r²SCAN single point with density of states (7 atoms, 180 k-points, 1,440-point k-mesh for the density of states, spin-polarised): 18 s on 16 vCPUs (AMD EPYC).", "Our DFT code, r²SCAN+SOC single point with density of states, 2 runs (7 atoms, 180 k-points, 1,440-point k-mesh for the density of states): 87 to 95 s each on 16 vCPUs (AMD EPYC).", "Our DFT code, r²SCAN+SOC single point with density of states (7 atoms, 180 k-points, 1,440-point k-mesh for the density of states): 4.6 min on 32 vCPUs (AMD EPYC).", "Together these used 4.7 vCPU-hours."]}}